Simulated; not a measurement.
{"material": "amorphous Sb₁₆Te₇₆Se₈", "nominal_atomic_percent": {"Sb": 16.0, "Se": 8.0, "Te": 76.0}, "how_its_cells_were_made": "A learned potential (a NEP) cooled 6 melts of about 100 atoms (starting temperature 1200 K) at 0.7 to 2.1 K/ps, under 0.3 GPa, and another, PET-MAD, annealed them. VASP, in r²SCAN+rVV10 without spin, then relaxed each glass's atoms and volume at 0 K. The melts were cooled under a load, which was chosen to bring six trial glasses near their measured densities. So fast a quench leaves more disorder than a real glass has, and the composition may really crystallise or unmix.", "cell": "Number 1 of 6. One cell's values scatter about the glass's.", "atoms_in_the_cell": {"Sb": 16, "Se": 8, "Te": 76}, "structure": {"method": "A learned potential's quench, last relaxed in r²SCAN+rVV10 by our DFT code.", "cubic_cell_side_angstrom": 15.149, "positions_angstrom": {"Sb": [[14.85, 4.09, 3.93], [15.1, 5.16, 13.79], [3.45, 12.22, 3.53], [3.23, 2.96, 12.6], [12.11, 7.66, 9.89], [9.17, 13.12, 10.92], [1.25, 6.81, 1.72], [11.39, 12.43, 1.97], [5.19, 3.6, 3.67], [5.66, 0.98, 11.0], [5.95, 13.83, 1.39], [8.74, 5.66, 2.35], [13.79, 11.13, 11.8], [0.16, 9.85, 7.64], [2.24, 6.31, 10.26], [2.14, 14.23, 11.84]], "Se": [[13.86, 11.34, 1.16], [5.6, 13.62, 3.95], [2.33, 12.51, 9.5], [2.0, 5.46, 3.84], [3.43, 12.9, 1.05], [5.69, 2.35, 13.26], [2.94, 1.3, 10.44], [0.68, 4.5, 11.38]], "Te": [[13.54, 6.72, 5.64], [8.26, 0.32, 7.99], [7.0, 3.57, 7.23], [3.24, 8.2, 5.23], [9.22, 5.31, 8.38], [5.41, 5.89, 6.5], [12.39, 13.54, 12.74], [10.37, 9.5, 3.49], [2.43, 1.24, 3.31], [6.72, 9.67, 11.89], [5.13, 10.55, 13.97], [14.49, 12.49, 9.3], [7.36, 7.58, 5.53], [11.49, 15.02, 5.35], [11.02, 2.8, 8.17], [0.24, 2.13, 1.9], [3.86, 10.41, 6.8], [12.49, 9.41, 7.16], [4.47, 4.42, 10.01], [11.89, 6.74, 12.74], [6.31, 6.1, 11.37], [10.85, 5.93, 5.18], [8.94, 14.17, 2.7], [8.25, 11.24, 3.98], [12.69, 0.4, 7.8], [8.66, 1.67, 1.49], [7.88, 11.4, 7.34], [4.92, 9.73, 2.95], [6.56, 12.18, 9.84], [2.03, 0.82, 14.22], [5.07, 13.75, 12.46], [2.8, 10.36, 11.01], [5.92, 5.86, 14.56], [10.66, 11.54, 14.39], [0.39, 14.05, 4.24], [7.84, 2.75, 4.05], [9.14, 8.28, 12.6], [14.85, 13.69, 1.0], [10.05, 0.74, 13.72], [12.97, 8.76, 14.31], [1.02, 11.61, 13.2], [8.41, 13.0, 13.68], [8.55, 8.76, 7.79], [12.76, 3.87, 10.02], [14.46, 4.96, 8.04], [5.68, 14.49, 8.12], [11.73, 11.88, 8.49], [9.61, 8.11, 1.22], [2.43, 4.75, 15.12], [13.45, 5.47, 1.82], [11.6, 2.99, 13.21], [14.31, 1.85, 13.57], [4.6, 9.06, 9.06], [4.66, 1.86, 6.31], [11.48, 3.28, 4.65], [4.52, 1.82, 1.54], [10.59, 10.0, 10.66], [1.43, 14.57, 6.83], [2.68, 3.59, 7.11], [5.79, 6.16, 2.24], [8.88, 0.8, 10.92], [0.2, 10.48, 4.6], [14.79, 8.47, 10.34], [14.0, 8.44, 3.28], [11.25, 3.43, 1.78], [0.57, 8.08, 13.81], [8.52, 4.46, 10.93], [13.21, 12.64, 4.98], [14.25, 0.15, 11.28], [3.39, 7.57, 12.48], [6.88, 10.94, 1.08], [2.81, 9.19, 1.17], [8.55, 4.86, 14.79], [1.22, 7.18, 7.0], [0.17, 1.87, 7.27], [12.43, 14.97, 1.36]]}}, "density": {"method": "The volume that VASP's r²SCAN+rVV10 gave after the learned potential's quench.", "known_error": "It was about 4% under the measured density in 32 chalcogenide glasses and films.", "g_per_cm3": 5.86}, "thermal_conductivity": {"method": "Calculated by the harmonic theory of Allen and Feldman, in r²SCAN+rVV10 without spin, by our plane-wave PAW DFT code. That relaxed the cell's atoms again at its volume, to 0.003 eV/Å, and found its force constants by perturbation theory, at 300 eV and Γ. They were interpolated to 4×4×4 wavevectors. The long-ranged forces of the Born charges are left out in this cell, where the filled and empty levels at that k-point, which may be a defect's, lie within 0.5 eV, and the levels there are smeared by 0.05 eV. A mode's diffusivity sums its couplings to the others by the heat flux, and we gave that sum's delta function a Gaussian's standard deviation of 0.26 meV, which is four spacings of the lower half of the modes. The modes have Bose–Einstein statistics, and the structure is frozen at every temperature. Anharmonicity, the long free paths of sound waves, any electrons' heat and a film's interfaces are left out.", "known_error": "It usually reads low, and it failed its check on changes. For about 35 chalcogenide glasses and films at room temperature, it gave a median of about 0.75 of the measured value, and 0.6 to 1.15 for eight in ten. Most bulk selenides read about 0.7, as did Ge₂Sb₂Te₅, the best-measured film, while one laboratory's films and two Te-rich glasses mostly read high. It followed the changes among bulk Ge–Ga–Se glasses, but among like tellurides it did worse than assuming none. Other temperatures are unchecked, and many such glasses soften or crystallise below 600 K.", "cautions": ["Some of these results are doubtful; see the notes after them."], "at_300_k_w_per_m_k": 0.165, "along_x_y_and_z_at_300_k_w_per_m_k": [0.196, 0.166, 0.133], "by_temperature_w_per_m_k": {"100 K": 0.156, "150 K": 0.161, "200 K": 0.164, "250 K": 0.165, "300 K": 0.165, "400 K": 0.166, "500 K": 0.166, "600 K": 0.166}, "notes_on_the_results": {"cautions": ["In this cell, some interpolated modes away from Γ are imaginary, and are left out.", "In this cell, halving or doubling the Gaussian changes the value at 300 K by 20%.", "In this cell, halving or doubling the Gaussian changes the value at 100 K by 21%."]}}, "notes_on_the_results": {"remarks": ["3 of the 6 melts showed Bragg peaks at first, and ended amorphous only when cooled again, faster."]}, "run_times": ["r²SCAN+rVV10 relaxation, perturbation theory and Allen–Feldman sums in our DFT code (100 atoms): 3,645 s on 16 vCPUs (AMD EPYC)."]}